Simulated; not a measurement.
{"formula": "Na6Mn2V4O15", "space_group": "P2/c", "property": "Bader charges", "method": {"name": "r²SCAN+U (U = 1.7 eV on Mn and 1 eV on V), with Bader's analysis of the density", "program": "our DFT code", "known_error": "In our tests on over 100 crystals, our DFT code's and VASP's mean charges of an element differed by 0.01 e in the median, and by about 0.3 e at most, in perchlorates, where our DFT code's match a calculation with all the electrons."}, "notes": ["Sites are numbered by element in the order of the structure's list, and are given only where an element's atoms differ by 0.05 e or more.", "A Bader charge is not an oxidation state: in a salt it's usually smaller, and in an alloy it also counts how the atoms share the space.", "Our own script averages the atoms' charges, and gives any maximum of the density on a bond between two like atoms of a non-metal or metalloid to those atoms.", "The remaining notes are on the crystal's structure and ground state.", "In our tests on oxides of divalent Mn or Ni, the gap in r²SCAN with a U was mostly too narrow, by up to 1.8 eV.", "r²SCAN+U can choose the wrong magnetic order, or give one to a crystal that really has none."], "caution": "The crystal's structure or ground state is in some doubt; see the notes after the results.", "values": {"mean_charges_e": {"Na": 0.89, "Mn": 1.62, "V": 2.25, "O": -1.17}, "charges_of_unlike_sites_e": {"O1": -1.22, "O2": -1.22, "O3": -1.19, "O4": -1.22, "O5": -1.15, "O6": -1.16, "O7": -1.08, "O8": -1.17}, "mean_basin_volumes_Å3": {"Na": 8.6, "Mn": 9.9, "V": 7.5, "O": 16.4}}, "structure": {"cell": {"a": 7.326, "b": 5.507, "c": 17.191, "beta": 90.18}, "sites": [["Na", "2e", 0, 0.2628, 0.25], ["Na", "2f", 0.5, 0.3222, 0.25], ["Na", "4g", 0.0393, 0.2277, 0.5946], ["Na", "4g", 0.5058, 0.2316, 0.9209], ["Mn", "4g", 0.2461, 0.2447, 0.4096], ["V", "4g", 0.239, 0.2295, 0.7705], ["V", "4g", 0.241, 0.2707, 0.0533], ["O", "2e", 0, 0.7507, 0.25], ["O", "4g", 0.0594, 0.2305, 0.1162], ["O", "4g", 0.2123, 0.0763, 0.9764], ["O", "4g", 0.2419, 0.5623, 1.0163], ["O", "4g", 0.2699, 0.5709, 0.3444], ["O", "4g", 0.2768, -0.0625, 0.7977], ["O", "4g", 0.3434, 0.3169, 0.6899], ["O", "4g", 0.4516, 0.2067, 0.0905]], "relaxed_in": "r²SCAN+U (U = 1.7 eV on Mn and 1 eV on V)", "starting_structure": "a calculated one from the Materials Project"}, "ground_state": {"method": "r²SCAN+U", "program": "our DFT code", "energy_above_hull_meV_per_atom": 7, "magnetic_order": "ferromagnetic", "kind_of_order_is_decided_in_this_method": false}, "notes_on_the_results": {"notes": ["The remaining notes are on the crystal's structure and ground state.", "The crystal's relaxation moved far from the starting structure.", "The magnetic order is undecided, since the lowest states are too close to rank with confidence."]}, "run_times": {"this_property": ["Our DFT code, r²SCAN+U single point with Bader charges (54 atoms, 64 k-points, spin-polarised): 3.9 min on 16 vCPUs (Intel Xeon)."]}}